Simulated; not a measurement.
{"formula": "Sr2ZnGe2O7", "space_group": "P-42_1m", "property": "vacancy", "of": {"defect": "O vacancy", "site": ["O", "4e", 0.3616, 0.8616, 0.7245], "charge": 0}, "method": {"name": "r²SCAN supercell, relaxed in a fixed cell", "program": "dft", "known_error": "In 25 pure metals the vacancy's energy was 0.3 eV from the measured one on average and up to 1.1 eV off, and O's in twelve oxides 0.8 eV and up to 1.9; no alloy or metallic compound was checked, and of magnetic compounds only two oxides, whose O vacancies were 0.3 and 0.9 eV too high."}, "notes": ["It is in a supercell of 96 atoms that repeats every 11.5 Å.", "In the compound the chemical potential of O is at most its element's, and wherever it is lower, the vacancy costs less by as much.", "Only the neutral defect was calculated, though in a crystal with a gap a charged one may cost less.", "An element's sites are numbered in the order in which the structure lists them.", "The remaining notes are on the crystal's structure and ground state.", "The gap in r²SCAN is typically 20 to 30% too narrow, by our tests."], "structure": {"cell": {"a": 8.153, "c": 5.33}, "sites": [["Sr", "4e", 0.1651, 0.6651, 0.4932], ["Zn", "2a", 0, 0, 0], ["Ge", "4e", 0.3569, 0.8569, 0.0474], ["O", "2c", 0, 0.5, 0.8199], ["O", "4e", 0.3616, 0.8616, 0.7245], ["O", "8f", 0.082, 0.1787, 0.7931]], "relaxed_in": "r²SCAN", "starting_structure": "a measured one from the Crystallography Open Database"}, "values": {"formation_energy_with_its_atom_put_in_its_element_eV": 3.6, "the_same_with_no_atom_moved_eV": 4.17, "element_as": "O₂ molecules", "change_of_net_moment_muB": 0.0}, "ground_state": {"method": "r²SCAN", "program": "dft", "energy_above_hull_meV_per_atom": 0, "magnetic_order": "none"}, "notes_on_the_results": {"notes": ["Of the sites that DFT relaxed, the cheapest is O2.", "Relaxing moves the nearest atom, Ge, by 0.16 Å inwards.", "The crystal's gap in r²SCAN is 3.77 eV, and the vacancy leaves 2.0 electrons in it, about 1.0 eV above the valence band. Further filled levels lie up to about 0.2 eV above the valence band.", "A learned potential (PET-OMat) gave DFT its first guesses, and found no other low minimum by pushing the atoms around this vacancy. Also relaxed: O3, 0.13 eV higher (its largest move is Ge's 0.36 Å, its shortest new contact is Ge–Zn at 2.56 Å and its highest filled level lies about 0.9 eV above the valence band); O1, 0.19 eV higher (its largest move is Ge's 0.37 Å, its shortest new contact is Ge–Ge at 2.57 Å and its highest filled level lies about 0.5 eV above the valence band)."]}, "run_times": {"this_property": ["The learned potential PET-OMat, relaxations of a supercell with a vacancy (95 atoms, 3 defect positions): 3.0 min on 16 vCPUs (AMD EPYC).", "r²SCAN relaxation in a fixed cell, 6 runs (9 k-points): from 46 s (96 atoms, 5 steps) to 63 s (95 atoms, 7 steps) on 16 vCPUs (AMD EPYC), summing to 5.3 min.", "r²SCAN single point, 15 runs (95 atoms): from 22 s (9 k-points) to 92 s (9 k-points, spin-polarised) on 16 vCPUs (AMD EPYC), summing to 14 min.", "r²SCAN single point, 2 runs (24 atoms): 16 s (36 k-points) and 21 s (64 k-points) on 4 vCPUs (AMD EPYC).", "Together these used 6.0 vCPU-hours.", "Its runs, timed or not, include those on the perfect crystal, but not any shared ones behind its element's energy."]}}